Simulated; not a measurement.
{"formula": "SrRhO3", "space_group": "Cmcm", "property": "magnetocrystalline anisotropy and orbital moments", "method": {"name": "r²SCAN with spin–orbit coupling, by second variation with a local stand-in for r²SCAN's exchange–correlation kernel in the spins' response", "program": "dft", "known_error": "On 20 ferromagnetic metals in our tests, given their measured structures and orders, it had the measured easy direction for 15 and the anisotropy constant within a factor of two for 10, but another order can reverse its sign."}, "notes": ["These values belong to the calculated collinear order, which may well not be the real one, and another order would have others.", "The finest k-mesh has 2,592 points, with 76 empty bands and a smearing of 0.1 eV.", "An element's sites are numbered as they come in the structure.", "The remaining notes are on the crystal's structure and ground state.", "Without a U, r²SCAN can turn an insulating oxide or halide with moments into a metal.", "r²SCAN can give a metal moments that are too large, or that the real one lacks, and can choose the wrong order."], "caution": "The crystal's structure or ground state is in some doubt; see the notes after the results.", "structure": {"cell": {"a": 3.176, "b": 10.181, "c": 7.479}, "sites": [["Sr", "4c", 0, 0.2495, 0.25], ["Rh", "4a", 0, 0, 0], ["O", "4c", 0, 0.9368, 0.25], ["O", "8f", 0, 0.3788, 0.5457]], "relaxed_in": "r²SCAN", "starting_structure": "a calculated one from the Alexandria database"}, "values": {"anisotropy_constant_MJ_per_m3": null}, "ground_state": {"method": "r²SCAN", "program": "dft", "energy_above_hull_meV_per_atom": 0, "magnetic_order": "ferromagnetic", "kind_of_order_is_decided_in_this_method": false}, "notes_on_the_results": {"notes": ["None of the figures below is given as a value, since it is an oxide or a halide that comes out as a metal, which is often false and then spoils the anisotropy.", "Spin–orbit coupling is added to the collinear state by second variation. In r²SCAN the spin moments within atomic spheres are Rh 0.49, O1 0.20, O2 0.09 μB. The net spin moment gives μ₀M = 0.19 T.", "The easiest direction comes out as a. Spins along b cost 0.056 meV per magnetic atom more, and along c, the hardest, 0.835. The barrier between the first two is K = 0.148 MJ/m³, to within about 0.170 from the k-points and their smearing.", "Orbital moments within atomic spheres, in second variation, with the spins along a and then along b, and positive where parallel to the atom's spin: Rh 0.022 and 0.036; O1 0.002 and 0.011; O2 0.007 and 0.006 μB.", "The remaining notes are on the crystal's structure and ground state.", "The magnetic order is undecided, since the lowest states are too close to rank with confidence.", "The ground state leaves out spin–orbit coupling, which is strong on Rh, and can change or remove the moments, and with them the order and any gap."]}, "run_times": {"this_property": ["r²SCAN single point with force-theorem magnetic anisotropy, 2 runs (10 atoms, 324 k-points, spin-polarised): 37 s and 84 s (2,592-point k-mesh for the non-self-consistent bands) on 16 vCPUs (Intel Xeon).", "pymatgen, Ewald sums of magnetic dipoles: 1 s on 4 vCPUs (Intel Xeon).", "Together these used 32 vCPU-minutes."]}}